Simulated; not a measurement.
{"formula": "MgAl2O4", "space_group": "P3m1", "property": "lattice thermal conductivity", "of": {"temperature_K": 600}, "method": {"name": "the phonons' Boltzmann equation with three-phonon, four-phonon and isotope scattering, and wave-like tunnelling between branches, on forces from r²SCAN", "program": "The DFT code, phono3py 4.13 and FourPhonon 1.3, with our own scripts for the force constants", "known_error": "In our test of r²SCAN near 300 K on 44 crystals that are bonded in three dimensions, it lay typically 13% above single crystals' measured values and 50% above polycrystals', and one in ten was off by a factor of 2."}, "notes": ["The conductivity is a mean over directions, for the perfect lattice as it is at 0 K, whether or not that survives to this temperature.", "The force constants were fitted to the forces in 48 randomly displaced supercells, with Born charges found by perturbation theory with r²SCAN.", "The strongest bonds set the cubic forces' share, which says little of a loosely held atom.", "The carriers' medians are weighted by the heat that each mode carries, and that of the free path needn't be the product of the other two. These medians follow whichever modes still carry the heat, so more scattering can raise them.", "Branches are counted from the lowest at each wavevector.", "The phonons' mesh has 147 wavevectors, and a listed mode's share of the heat is that of all its equivalent wavevectors together. The modes nearest Γ also stand for the longer waves that the mesh misses, so their shares, and those of the lowest frequencies, depend on the mesh.", "Tunnelling between branches is in the conductivity, and is left out of the shares of the heat and of the medians.", "This cell is nearly made up of copies of a smaller one, whose branches it folds together, so tunnelling's share isn't settled. In our test, on structures that a learned potential relaxed and with its forces, practically pure MgO, Si and AlN in cells of 16 to 64 atoms got 11 to 25% less conductivity than in their own cells, and up to 22% of it counted as tunnelling, against under 1%.", "The crystal is taken as perfectly ordered, and any mixing of its elements on one kind of site, as in a solid solution, would usually lower the conductivity, and greatly if their masses differ widely.", "An element's sites are numbered in the order in which the structure lists them.", "Wavevectors q are in the reciprocal axes of the conventional cell.", "The remaining notes are on the crystal's structure and ground state.", "The gap in r²SCAN is typically 20 to 30% too narrow, by our tests."], "structure": {"cell": {"a": 5.713, "c": 14.005}, "sites": [["Mg", "1a", 0, 0, 0], ["Mg", "1a", 0, 0, 0.2491], ["Mg", "1a", 0, 0, 0.6223], ["Mg", "1b", "1/3", "2/3", 0.3379], ["Mg", "1b", "1/3", "2/3", 0.58], ["Mg", "1c", "2/3", "1/3", 0.9178], ["Al", "1b", "1/3", "2/3", 0.9611], ["Al", "1c", "2/3", "1/3", 0.2931], ["Al", "1c", "2/3", "1/3", 0.6696], ["Al", "3d", 0.1689, 0.8311, 0.7933], ["Al", "3d", 0.5002, 0.4998, 0.1267], ["Al", "3d", 0.8361, 0.1639, 0.458], ["O", "1a", 0, 0, 0.3857], ["O", "1a", 0, 0, 0.8584], ["O", "1b", "1/3", "2/3", 0.1967], ["O", "1b", "1/3", "2/3", 0.7219], ["O", "1c", "2/3", "1/3", 0.0558], ["O", "1c", "2/3", "1/3", 0.5405], ["O", "3d", 0.1539, 0.8461, 0.5301], ["O", "3d", 0.1845, 0.8155, 0.0472], ["O", "3d", 0.481, 0.519, 0.8726], ["O", "3d", 0.5206, 0.4794, 0.3808], ["O", "3d", 0.815, 0.185, 0.2042], ["O", "3d", 0.8369, 0.1631, 0.7171]], "relaxed_in": "r²SCAN", "starting_structure": "a calculated one from the Materials Project"}, "values": {"conductivity_W_per_m_K": 11, "conductivity_by_axis_W_per_m_K": {"a": 12, "b": 12, "c": 11}, "isotopically_pure_conductivity_W_per_m_K": 12, "conductivity_in_100_nm_grains_W_per_m_K": 8.2, "conductivity_by_axis_within_one_100_nm_grain_W_per_m_K": {"a": 8.4, "b": 8.4, "c": 7.7}, "frequency_below_which_heat_is_carried_in_100_nm_grains_cm-1": {"50%": 128, "90%": 274}, "percent_of_heat_by_the_lowest_three_branches_in_100_nm_grains": 49, "lattice_thermal_diffusivity_mm2_per_s": 2.9, "isochoric_heat_capacity_MJ_per_m3_K": 3.91, "heat_carriers": {"median_free_path_nm": 38, "median_speed_km_per_s": 5.9, "median_lifetime_ps": 5.4, "percent_of_heat_capacity_that_carries_half_the_heat": 0.56}, "frequency_below_which_heat_is_carried_cm-1": {"50%": 111, "90%": 210}, "percent_of_heat_by_frequency_cm-1": {"0 to 50": 7, "50 to 100": 33, "100 to 150": 30, "150 to 200": 18, "200 to 250": 3, "250 to 300": 2, "300 to 350": 1, "over 350": 5}, "percent_of_heat_by_branch": {"1": 15, "2": 27, "3": 14, "4": 10, "5": 13, "6": 5, "7 to 126": 15}, "modes_that_carry_the_most_heat": [{"branch": 3, "at": "q = (1/7, 0, 0)", "equivalent_wavevectors": 6, "frequency_cm-1": 98, "speed_km_per_s": 10, "lifetime_ps": 8.6, "percent_of_heat": 7.5}, {"branch": 2, "at": "q = (1/7, 0, 0)", "equivalent_wavevectors": 6, "frequency_cm-1": 56, "speed_km_per_s": 6.0, "lifetime_ps": 20, "percent_of_heat": 5.8}, {"branch": 2, "at": "q = (0, 1/7, 1/3)", "equivalent_wavevectors": 6, "frequency_cm-1": 75, "speed_km_per_s": 6.5, "lifetime_ps": 15, "percent_of_heat": 4.4}, {"branch": 5, "at": "q = (0, 0, 1/3)", "equivalent_wavevectors": 2, "frequency_cm-1": 84, "speed_km_per_s": 10, "lifetime_ps": 15, "percent_of_heat": 4.1}, {"branch": 2, "at": "q = (1/7, 0, 1/3)", "equivalent_wavevectors": 6, "frequency_cm-1": 79, "speed_km_per_s": 6.2, "lifetime_ps": 15, "percent_of_heat": 4.0}, {"branch": 5, "at": "q = (0, 1/7, 1/3)", "equivalent_wavevectors": 6, "frequency_cm-1": 128, "speed_km_per_s": 9.9, "lifetime_ps": 5.6, "percent_of_heat": 3.8}, {"branch": 1, "at": "q = (1/7, 0, 0)", "equivalent_wavevectors": 6, "frequency_cm-1": 48, "speed_km_per_s": 5.3, "lifetime_ps": 16, "percent_of_heat": 3.7}, {"branch": 2, "at": "q = (1/7, 1/7, 1/3)", "equivalent_wavevectors": 12, "frequency_cm-1": 111, "speed_km_per_s": 6.0, "lifetime_ps": 7.2, "percent_of_heat": 3.0}], "heat_capacity_weighted_anharmonic_linewidth_percent_of_frequency": 2.0, "cubic_forces_at_classical_thermal_displacements_percent_of_harmonic": 17, "four_phonon_percent_of_heat_carrying_phonons_scattering": 4, "tunnelling_percent_of_conductivity": null}, "ground_state": {"method": "r²SCAN", "program": "dft", "energy_above_hull_meV_per_atom": 9, "magnetic_order": "none"}, "notes_on_the_results": {"notes": ["The conductivity would be 4% higher without four-phonon scattering, and unchanged in the relaxation-time approximation.", "Our own correction for the longest sound waves, which phono3py's mesh samples poorly, gives 15% of the conductivity.", "The grains' walls are taken to scatter every phonon. The conductivity in grains includes 1.7 W/(m K) of tunnelling, which was calculated again with the walls' scattering added to the modes' widths. The values by axis within one grain include tunnelling.", "Tunnelling isn't calculated again for the mean values without four-phonon scattering and with one isotope of each element, but is held at 1.8 W/(m K).", "By the fitted force constants, the lowest optical mode at Γ is 113 cm⁻¹, moving the atoms mostly perpendicular to c, with 44% of its kinetic energy on O (11% on O9), 43% on Al (22% on Al4 and 11% on Al6) and 13% on Mg; and the lowest mode of the waves that double the cell, at A, is 60 cm⁻¹, moving the atoms mostly perpendicular to c, with 44% of its kinetic energy on O (11% on O11), 38% on Al (19% on Al5) and 17% on Mg. A mode can be low because its atoms are heavy, so these shares needn't show which atom is held most loosely.", "A separate calculation of its harmonic spectrum, by frozen waves, found no imaginary mode at its own wavevectors.", "The remaining notes are on the crystal's structure and ground state.", "The crystal lies 9 meV per atom above another structure of this formula, a measured one (COD 9005807) in space group Fd-3m."]}, "run_times": {"this_property": ["Drawing of randomly displaced supercells: 6 s on 4 vCPUs (AMD EPYC).", "r²SCAN single point, 52 runs: from 10 s (126 atoms, 3 k-points) to 46 s (210 atoms, 6 k-points) on 16 vCPUs (AMD EPYC), summing to 17 min.", "r²SCAN DFPT permittivity and Born charges with their ground state (42 atoms, 36 k-points, further k-points of its own for the field's response): 24 s on 16 vCPUs (AMD EPYC).", "phono3py and FourPhonon, phonon Boltzmann transport with three-phonon scattering and randomly sampled four-phonon processes, after a fit of force constants to given forces (42 atoms, 147 three-phonon q-points): 13 min on 16 vCPUs (AMD EPYC).", "Together these used 8.1 vCPU-hours."]}}